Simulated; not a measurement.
{"formula": "InTaO3", "space_group": "C2/m", "property": "lattice thermal conductivity", "of": {"temperature_K": 300}, "method": {"name": "harmonic phonons by finite displacements in r²SCAN", "program": "Our DFT code for the forces and phonopy 4.13 for the interpolation, with our own scripts for the force constants and sums", "known_error": "In our tests of r²SCAN, 11 of 136 crystals with a measured structure had an imaginary mode, and in 7 crystals whose lowest mode was at 20i to 73i cm⁻¹, VASP's lay within 9 cm⁻¹ of it."}, "notes": ["Wavevectors q are in the reciprocal axes of the conventional cell.", "The values leave out spin–orbit coupling.", "The remaining notes are on the crystal's structure and ground state.", "The gap of an oxide of Zn, Cd, In or tetravalent Sn in r²SCAN is often half the real one."], "caution": "Some of these results are doubtful; see the notes after them.", "values": {"conductivity_W_per_m_K": null}, "structure": {"cell": {"a": 9.548, "b": 8.367, "c": 8.643, "beta": 100.04}, "sites": [["In", "4g", 0, 0.2198, 0], ["In", "4i", 0.2623, 0, 0.7555], ["Ta", "4h", 0, 0.2975, 0.5], ["Ta", "4i", 0.233, 0, 0.3143], ["O", "4i", 0.125, 0, 0.1135], ["O", "4i", 0.3793, 0, 0.5507], ["O", "8j", 0.1166, 0.1585, 0.41], ["O", "8j", 0.132, 0.3294, 0.7024]], "relaxed_in": "r²SCAN", "starting_structure": "a calculated one from the Open Quantum Materials Database"}, "ground_state": {"method": "r²SCAN", "program": "our DFT code", "energy_above_hull_meV_per_atom": 79, "magnetic_order": "none"}, "notes_on_the_results": {"notes": ["No conductivity was calculated, since the Boltzmann equation needs every phonon to be real.", "There are imaginary modes at 2 of the 6 wavevectors that were calculated. The lowest calculated mode is 43i cm⁻¹ at q = (1, 0, 1/2). It has 60% of its kinetic energy on O, 24% on In and 16% on Ta. O moves furthest. So the crystal would distort at 0 K, unless zero-point motion prevents it. Heat can make such a structure stable, which harmonic phonons can't show."]}, "run_times": {"this_property": ["Our DFT code, r²SCAN single point, 149 runs: from 10 s (20 atoms, 96 k-points) to 94 s (40 atoms, 48 k-points) on 16 vCPUs, summing to 1.7 h.", "Our DFT code, r²SCAN DFPT permittivity and Born charges with their ground state (20 atoms, 48 k-points, further k-points of its own for the field's response): 39 s on 16 vCPUs (AMD EPYC).", "phonopy, phonon spectrum and thermal properties from given force constants (20 atoms): 5 s on 4 vCPUs (AMD EPYC).", "phonopy, phonon density of states from given force constants (20 atoms): 3 s on 4 vCPUs (AMD EPYC).", "Together these used 28 vCPU-hours."]}}